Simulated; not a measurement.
{"formula": "IrAs3", "space_group": "Im-3", "property": "spin–orbit splittings at the band edges", "method": {"name": "r²SCAN with spin–orbit coupling", "program": "dft", "known_error": "In our tests on 11 semiconductors with no atom heavier than tellurium, r²SCAN's split-off energies were typically 5% under the measured ones (in Carrier and Wei, arXiv:cond-mat/0403409), while its gaps are usually too narrow, and its spin splittings have had only one test against measurement (Sakano et al., arXiv:1205.3005)."}, "notes": ["The bands, and so the gap, were made self-consistent with spin–orbit coupling, with no atom moved.", "The crystal has an inversion, which with time reversal keeps every level twofold, so no band's spins are split."], "caution": "The crystal's structure or ground state is in some doubt; see the notes after the results.", "structure": {"cell": {"a": 8.514}, "sites": [["Ir", "8c", 0.25, 0.25, 0.25], ["As", "24g", 0, 0.1451, 0.3479]], "relaxed_in": "r²SCAN", "starting_structure": "a measured one from the Crystallography Open Database"}, "values": {"r²SCAN_gap_without_the_coupling_eV": 0.39, "r²SCAN_gap_with_the_coupling_eV": 0.42, "valence_top_at": "Γ", "conduction_bottom_at": "Γ", "valence_spin_splitting_meV": 0, "valence_spin_splitting_coefficient_α_eV_Å": 0, "conduction_split_off_energy_eV": 0.17, "conduction_spin_splitting_meV": 0, "conduction_spin_splitting_coefficient_α_eV_Å": 0}, "ground_state": {"method": "r²SCAN", "program": "dft", "energy_above_hull_meV_per_atom": 0, "magnetic_order": "none"}, "notes_on_the_results": {"notes": ["Without the coupling, the conduction edge at Γ is a threefold level. With it, the edge there is fourfold, counting spins, and a twofold level lies 166 meV higher, which is the split-off energy.", "Without the coupling, the valence edge isn't a threefold level that lies clear of the other bands, so it gets no split-off energy.", "The remaining notes are on the crystal's structure and ground state.", "In r²SCAN, a gap as narrow as this crystal's is often half the real one, or less."]}, "run_times": {"this_property": ["r²SCAN+SOC single point with band energies (16 atoms, 4×4×4 k-mesh, with a search for the band edges over many further k-points): 18 s on 16 vCPUs (AMD EPYC)."]}}